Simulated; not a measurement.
{"formula": "PdTe2", "space_group": "P-3m1", "property": "shifts of the vibrations at Γ with pressure", "method": {"name": "harmonic modes at Γ, from force constants by displacements in r²SCAN+rVV10, in cells with 2% less and more volume, with the shape and atoms relaxed", "program": "The DFT code, with our own scripts for the modes and their slopes", "known_error": "In our only test on a metal, Sb, the slope was nearly twice the measured one, while in 14 insulators without moments, half of 62 measured slopes, all under 10 cm⁻¹ per GPa, were met within 0.4."}, "notes": ["A Grüneisen parameter is −d ln ν/d ln V, and a slope is that times the frequency over the bulk modulus, both at zero pressure and 0 K.", "In our tests, two codes' Grüneisen parameters differed by up to 0.15 for lines above 170 cm⁻¹, and mostly by up to 0.4 for those from 90 to 150, and none under 90 was compared. For a line near 90 cm⁻¹ that pressure softens fast, they were −5.9 and −4.4.", "The k-points can move a metal's low modes far: in our tests a denser mesh raised one by half in one metal, and made a large imaginary one real in another.", "The values leave out spin–orbit coupling."], "caution": "Some of these results are doubtful; see the notes after them.", "structure": {"cell": {"a": 4.052, "c": 5.162}, "sites": [["Pd", "1a", 0, 0, 0], ["Te", "2d", "1/3", "2/3", 0.2658]], "relaxed_in": "r²SCAN+rVV10", "starting_structure": "a measured one from the Crystallography Open Database"}, "values": {"highest_mode_slope_cm-1_per_GPa": 2.5, "highest_mode_gruneisen_parameter": 0.79, "least_gruneisen_parameter_of_modes_from_50_cm-1": null, "modes": [{"frequency_cm-1": 69, "symmetry": "Eg", "allowed_in": "Raman", "gruneisen_parameter": null, "slope_cm-1_per_GPa": null, "kinetic_energy_and_motion": "Te 100%"}, {"frequency_cm-1": 130, "symmetry": "A1g", "allowed_in": "Raman", "gruneisen_parameter": 1.3, "slope_cm-1_per_GPa": 2.9, "kinetic_energy_and_motion": "Te 100%"}, {"frequency_cm-1": 174, "symmetry": "A2u", "allowed_in": "infrared", "gruneisen_parameter": 0.49, "slope_cm-1_per_GPa": 1.4, "kinetic_energy_and_motion": "Pd 71%, Te 29%"}, {"frequency_cm-1": 182, "symmetry": "Eu", "allowed_in": "infrared", "gruneisen_parameter": 0.79, "slope_cm-1_per_GPa": 2.5, "kinetic_energy_and_motion": "Pd 71%, Te 29%; stretches Pd–Te"}], "bulk_modulus_GPa": 59, "percent_change_of_axes_for_1_percent_of_volume": {"a": 0.19, "c": 0.61}}, "measured": ["Measured: bulk modulus 102 GPa (trigonal CdI2 type, high-pressure X-ray diffraction).", "Measured: bulk modulus 62.9 GPa (trigonal layered CdI2-type, powder, 300 K, high-pressure XRD)."], "ground_state": {"method": "r²SCAN+rVV10", "program": "dft", "energy_above_hull_meV_per_atom": 0, "magnetic_order": "none"}, "notes_on_the_results": {"notes": ["The line at 69 cm⁻¹ moves too unevenly on the two sides to have a single slope. Squeezing and stretching give Grüneisen parameters of 1.58 and −0.67. Any other figure for such a line is the mean of the two sides', and counts as no value.", "If it's really a metal, free electrons largely hide the infrared lines.", "A separate calculation of its harmonic spectrum, by frozen waves, found no imaginary mode at its own wavevectors."]}, "run_times": {"this_property": ["r²SCAN+rVV10 relaxation in a fixed cell, 7 runs (3 atoms, 3,328 k-points): from 11 s (3 steps) to 46 s (5 steps) on 16 vCPUs, summing to 2.5 min.", "r²SCAN+rVV10 finite-difference Γ-point phonons with their ground state, 3 runs (3 atoms, 3,328 k-points): 31 to 91 s each on 16 vCPUs (AMD EPYC), summing to 3.1 min.", "Together these used 90 vCPU-minutes."]}}